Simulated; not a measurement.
{"formula": "Sc8GaSn2", "space_group": "C2/m", "property": "Mössbauer parameters", "of": {"nucleus": "119Sn"}, "method": {"name": "r²SCAN", "program": "dft", "known_error": "In our tests its isomer shifts missed 27 measured ones by 0.12 mm/s on average, and its splittings were typically a quarter off, and too large for tin(II)."}, "notes": ["The parameters are for atoms at rest. Velocities are for the γ ray of 23.87 keV. The splitting has the sign of eQVzz, for the excited level's tabulated quadrupole moment Q of −132 mb (Stone, IAEA, INDC(NDS)-0833, 2021).", "The hyperfine field rests on the calculated magnetic order, leaves out its orbital and dipolar parts, and isn't given as a value. At Sb in Pd₂MnSb it was 15% too large (Phys. Rev. C 13, OSTI 7362589).", "The isomer shift is against CaSnO₃ or SnO₂, from the density at the nucleus by a straight line that is fitted to the measured shifts of 27 sites. How well it ranks similar crystals hasn't been tested.", "Spin–orbit coupling is left out, which can move the gradients at and beside Sn. In our tests it moved some heavy elements' by next to nothing, and Bi's in Bi₂Se₃ by over half.", "The gradients are those of the magnetic state, whose order, uneven filling of the orbitals or slight distortion can give a site a gradient or an asymmetry that the structure's symmetry forbids."], "caution": "The crystal's structure or ground state is in some doubt; see the notes after the results.", "structure": {"cell": {"a": 18.086, "b": 4.751, "c": 6.188, "beta": 106.07}, "sites": [["Sc", "4i", 0.089, 0, 0.4668], ["Sc", "4i", 0.1518, 0, 0.0069], ["Sc", "4i", 0.2792, 0, 0.6775], ["Sc", "4i", 0.4817, 0, 0.2243], ["Ga", "2a", 0, 0, 0], ["Sn", "4i", 0.3227, 0, 0.2503]], "relaxed_in": "r²SCAN", "starting_structure": "a calculated one from the Alexandria database"}, "values": {"sites": {"Sn": {"isomer_shift_mm_per_s": 1.69, "quadrupole_splitting_mm_per_s": -0.74, "Vzz_1e21_V_per_m2": 8.85, "asymmetry": 0.26, "Vzz_axis": "at 69° to its shortest bond (to Sc)", "contact_hyperfine_field_T": null}}}, "ground_state": {"method": "r²SCAN", "program": "dft", "energy_above_hull_meV_per_atom": 115, "magnetic_order": "ferromagnetic", "kind_of_order_is_decided_in_this_method": false}, "notes_on_the_results": {"notes": ["At Sn the calculation gives a contact hyperfine field of −10.0 T, counted as positive along the crystal's net spin moment.", "By Löwdin's projections, Sn's valence shell holds 1.41 s and 3.55 p electrons, of which the p orbital along the axis of Vzz holds 1.14 electrons, and the two across it 1.21 each on average. These counts move charge from anions to cations, so they compare only between sites with like neighbours, and to about 0.03 electron. In our tests an imbalance of under 0.2 electron followed the gradient poorly. In a few test crystals an s electron was worth about +3.6 mm/s of shift, and a p electron −0.4.", "The remaining notes are on the crystal's structure and ground state.", "The magnetic order is undecided, since the lowest states are too close to rank with confidence. DFT often gives a metal weak moments that the real one lacks, so this one's may not be real."]}, "run_times": {"this_property": ["r²SCAN single point with electric field gradients, 2 runs (11 atoms, spin-polarised): 37 s (405 k-points) and 70 s (768 k-points) on 16 vCPUs (AMD EPYC).", "r²SCAN single point (11 atoms, 576 k-points, spin-polarised): 93 s on 16 vCPUs (AMD EPYC).", "Together these used 53 vCPU-minutes."]}}